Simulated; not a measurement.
{"formula": "Ba2BiTaO6", "space_group": "C2/m", "property": "point defect", "of": {"defect": "Bi on Ba's site"}, "method": {"name": "HSE06 supercell at one k-point, with the atoms held where r²SCAN left them after a search in PBEsol, and corrected for its size", "program": "VASP 6.6.1, with our DFT code for the band gap and the permittivities, and pydefect 0.10.1 for the correction", "known_error": "This sort of defect wasn't checked systematically, but donors' levels deeper than 0.1 eV were 0.3 eV from measured ones on average, and anion vacancies' 0.5 eV."}, "notes": ["Charges from +3 to −3 were calculated, in a supercell of 60 atoms whose images lie 10.5 Å apart. There, at one mean-value k-point, away from Γ, VASP relaxed 27 defect structures with PBEsol, and then, with r²SCAN, the best at each charge that the defect held. A relaxation stops, often at its first step in the second functional, once it is predicted to gain under 4 meV more in the first or 8 meV in the second, and that gain is counted. One that runs out of steps may have up to 50 meV left. The size correction (after Kumagai and Oba) uses a static permittivity of 86 to 122 by axis.", "Only the nearest neighbours are listed, so longer bonds may be left out.", "In such a compound of Bi and Ta, HSE06's gap may be too wide as well as too narrow, and the levels' depths err with it.", "The remaining notes are on the crystal's structure and ground state.", "With spin–orbit coupling a gap in r²SCAN is usually too narrow, so it needn't be nearer the real one than the gap without."], "caution": "Some of these results are doubtful; see the notes after them.", "values": {"host_band_gap_eV": 3.53, "stable_charges": null, "transition_levels": [{"charges": "+3/+1", "above_valence_band_eV": null, "below_conduction_band_eV": null}, {"charges": "+1/-3", "above_valence_band_eV": null, "below_conduction_band_eV": null}]}, "structure": {"cell": {"a": 10.462, "b": 6.046, "c": 6.11, "beta": 125.29}, "sites": [["Ba", "4i", 0.2488, 0, 0.7442], ["Bi", "2a", 0, 0, 0], ["Ta", "2d", 0, 0.5, 0.5], ["O", "4i", 0.2712, 0, 0.2073], ["O", "8j", 0.0347, 0.2678, 0.3073]], "relaxed_in": "r²SCAN", "starting_structure": "a calculated one from the Materials Project"}, "ground_state": {"method": "r²SCAN", "program": "our DFT code", "energy_above_hull_meV_per_atom": 10, "magnetic_order": "none"}, "notes_on_the_results": {"notes": ["The perfect crystal gains by a distortion that a defect or a carrier set off in another calculation, so it is probably unstable at 0 K, and these numbers are for the undistorted form.", "VASP then ran HSE06 on six of the defect's structures and on the perfect cell, with the atoms held. Those are the states that were stable in r²SCAN or might become so, and the hybrid hasn't tested any other charge. The valence-band top is the perfect cell's highest level, moved by r²SCAN's step from its k-point to the true top, and the gap of 3.5 eV is HSE06's by our DFT code. These values leave out spin–orbit coupling, which narrows the ground state's gap by 0.59 eV.", "As the Fermi level rises through the gap, the defect's charge seems to go from +3 to +1, then −3. (+3/+1) isn't settled: at a charge of +2, not every starting structure settled in the search for a distortion that traps its electron. Whatever that state's energy, the charges +3 and +1 cross 0.34 eV above the valence-band top and 3.19 eV below the conduction-band bottom. The charge of +1 may not be stable at all, since the state at a charge of +2 may lie lower. (+1/−3) isn't settled, and came out 2.06 eV above the valence-band top and 1.48 eV below the conduction-band bottom. It takes more than one electron at once (negative U), and there the charge 0 lies 0.40 eV higher, −1 lies 0.24 eV higher and −2 lies 0.32 eV higher.", "Counting from the valence-band top, the study from r²SCAN's energies, in the same gap, has (+3/+1) unsettled at 0.44 eV; (+1/−3) at 2.08 eV.", "At a charge of +3, it has 6 O at 2.22 to 3.19 Å, where Ba had 9 O at 2.70 to 3.23 Å (of which 3 O are now 3.23 to 3.52 Å away), and lies 0.3 Å off the site. At a charge of +1, it has 6 O at 2.25 to 3.40 Å, where Ba had 9 O at 2.70 to 3.23 Å (of which 3 O are now 3.19 to 3.32 Å away), and lies 0.3 Å off the site. At a charge of −3, it has 1 O at 2.22 Å, where Ba had 9 O at 2.70 to 3.23 Å (of which 8 O are now 3.25 to 3.48 Å away).", "At a charge of 0, −2 and −3 at least one starting structure didn't settle, or rearranged the whole cell, and is left out. Not every starting structure settled in the search for a distortion that traps an electron at a charge of +3, so a lower state at a charge of +2 may have been missed.", "The remaining notes are on the crystal's structure and ground state.", "Without spin–orbit coupling, a wide gap in r²SCAN of an oxide of Bi is typically within about 10% of the measured edge of absorption."]}, "run_times": {"this_property": ["Our DFT code, r²SCAN single point (10 atoms, 4×4×4 k-mesh): 7 s on 4 vCPUs (AMD EPYC).", "Our DFT code, HSE06 single point with band energies (10 atoms, 4×4×4 k-mesh, bands at 1 k-point): 62 s on 16 vCPUs (AMD EPYC).", "Our DFT code, r²SCAN single point with band energies (10 atoms, 5×5×5 k-mesh, bands at 4 k-points): 13 s on 4 vCPUs (AMD EPYC).", "Our DFT code, r²SCAN DFPT Γ-point phonons, permittivity and Born charges with their ground state (10 atoms, 105 k-points, further k-points of its own for the field's response): 30 s on 16 vCPUs (AMD EPYC).", "Our DFT code, r²SCAN DFPT Γ-point phonons with their ground state (10 atoms, 7×7×7 k-mesh): 33 s on 16 vCPUs (AMD EPYC).", "pydefect, finite-size charge corrections, 41 runs: 2 to 3 s each on 4 vCPUs, summing to 84 s.", "Its runs, timed or not, include those on the perfect crystal, and the semilocal search for the defect's structures."]}}